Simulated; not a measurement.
{"formula": "C18H10N4O4Zn", "space_group": "P-1", "property": "surface energy and band edges", "of": {"face": "(1 0 0)", "terminations": ["H (out of CH), with CH3 (out of C4H6) at 1.01 Å, C at 1.40 Å, C at 1.51 Å, H (out of OH) at 1.86 Å, C (out of CH) at 1.99 Å and CNH at 2.44 Å beneath it as cut", "O, with H (out of CH) at 0.25 Å, O (out of OH) at 0.40 Å, C at 0.52 Å, H at 0.61 Å, C3H3 (out of C4H6) at 1.25 Å, C at 1.65 Å, C at 1.76 Å, H at 1.89 Å, C at 1.97 Å, OH at 2.10 Å, C (out of CH) at 2.23 Å and O at 2.49 Å beneath it as cut"]}, "method": {"name": "r²SCAN+rVV10 on a slab", "program": "dft"}, "notes": ["The cut isn't flat, but goes round some atoms.", "The cut breaks 0.9 Zn–O (1.94 Å) bonds per nm², for the two new faces together.", "The slab's two sides differ, so its energy and stress are their means, and any pair of numbers is in the order of the terminations.", "The slab is bare and stoichiometric. A learned potential (PET-OMat) chose its cut.", "The remaining notes are on the crystal's structure and ground state.", "The gap in r²SCAN+rVV10 is typically 20 to 30% too narrow, by our tests."], "caution": "Some of these results are doubtful; see the notes after them.", "structure": {"cell": {"a": 6.723, "b": 8.158, "c": 14.003, "alpha": 103.33, "beta": 97.67, "gamma": 95.42}, "sites": [["Zn", "2i", 0.1216, 0.5028, 0.403], ["C", "2i", 0.0048, 0.5962, 0.8065], ["C", "2i", 0.024, 0.0834, 0.518], ["C", "2i", 0.0232, 0.2022, 0.4525], ["C", "2i", 0.0392, 0.7175, 0.9868], ["C", "2i", 0.0765, 0.8294, 0.1533], ["C", "2i", 0.099, 0.0929, 0.8607], ["C", "2i", 0.1125, 0.6175, 0.9023], ["C", "2i", 0.1382, 0.2053, 0.0273], ["C", "2i", 0.1786, 0.327, 0.2078], ["C", "2i", 0.2371, 0.4351, 0.736], ["C", "2i", 0.2486, 0.2268, 0.1265], ["C", "2i", 0.2879, 0.5391, 0.9124], ["C", "2i", 0.3504, 0.4461, 0.829], ["C", "2i", 0.3901, 0.7866, 0.4066], ["C", "2i", 0.4222, 0.1492, 0.1462], ["C", "2i", 0.4391, 0.2813, 0.3193], ["C", "2i", 0.4835, 0.8236, 0.7569], ["C", "2i", 0.506, 0.9566, 0.4541], ["O", "2i", 0.0405, 0.8458, 0.6373], ["O", "2i", 0.0969, 0.3593, 0.4978], ["O", "2i", 0.3113, 0.7065, 0.4649], ["O", "2i", 0.3713, 0.733, 0.3151], ["N", "2i", 0.0687, 0.5067, 0.7251], ["N", "2i", 0.1453, 0.7352, 0.0778], ["N", "2i", 0.2062, 0.1094, 0.9495], ["N", "2i", 0.2746, 0.3539, 0.3017], ["H", "2i", 0.0651, 0.1353, 0.5976], ["H", "2i", 0.1483, 0.0153, 0.7966], ["H", "2i", 0.162, 0.8437, 0.2269], ["H", "2i", 0.2849, 0.3684, 0.6684], ["H", "2i", 0.3702, 0.5558, 0.9866], ["H", "2i", 0.3485, 0.8784, 0.7371], ["H", "2i", 0.4035, -0.0118, 0.5919], ["H", "2i", 0.4795, 0.0691, 0.0856], ["H", "2i", 0.4854, 0.3832, 0.8323], ["H", "2i", 0.5119, 0.3054, 0.3962]], "relaxed_in": "r²SCAN+rVV10", "starting_structure": "a measured one from the Crystallography Open Database", "slab": {"atoms": 222, "thickness_A": 19.8, "surface_cell": {"a": 8.16, "b": 14.0, "gamma": 103.3}}}, "values": {"mean_surface_energy_J_per_m2": null, "ionisation_energy_eV": null, "electron_affinity_eV": null}, "ground_state": {"method": "r²SCAN+rVV10", "program": "dft", "energy_above_hull_meV_per_atom": 223, "magnetic_order": "none"}, "notes_on_the_results": {"notes": ["As cut, the slab has an electric field inside, from a polar cut or from charge that passes between its sides, and it wasn't relaxed. Another termination of this face needn't have one. Such a field tilts a slab's levels, and makes its energy depend on its thickness. So its figures are unreliable, and none is given as a value.", "The remaining notes are on the crystal's structure and ground state.", "Its volume ends 8% smaller than in the measured structure from which it began. The calculation leaves out thermal and zero-point expansion."], "on_the_method": {"known_error": "None applies, since it gives no value."}}, "run_times": {"this_property": ["The learned potential PET-OMat, first guess at the structure, which DFT may not use (74 atoms): 39 s on 4 vCPUs (AMD EPYC).", "The learned potential PET-OMat, screening and relaxations of candidate slabs, 8 runs: from 9 s (at most 128 atoms) to 14 min (at most 200 atoms, 8 faces) on 16 vCPUs, summing to 46 min.", "r²SCAN+rVV10 relaxation in a fixed cell, 5 runs (6 k-points, cell with vacuum): from 2.7 min (148 atoms, 18 steps) to 4.4 min (222 atoms, 19 steps) on 16 vCPUs (AMD EPYC), summing to 17 min.", "r²SCAN+rVV10 single point, 17 runs: from 10 s (74 atoms, 24 k-points) to 8.8 min (222 atoms, 28 k-points, cell with vacuum) on 16 vCPUs (AMD EPYC), summing to 31 min.", "r²SCAN+rVV10 single point with band energies, 4 runs: from 9 s (74 atoms, 12 k-points, bands at 1 k-point) to 2.3 min (222 atoms, 6 k-points, bands at 17 k-points, cell with vacuum) on 16 vCPUs (AMD EPYC), summing to 4.5 min.", "HSE06 single point with band energies (74 atoms, 12 k-points, bands at 4 k-points): 36 s on 32 vCPUs (AMD EPYC).", "HSE06 single point, 2 runs (148 atoms, 2 k-points, cell with vacuum): 72 to 95 s each on 16 vCPUs (AMD EPYC).", "Together these used 27 vCPU-hours.", "These runs were for 5 cuts of its faces together."]}}